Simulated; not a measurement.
{"step": "CH3OH* → CH2OH* + H*", "covered_by": "CH2CHCH2*, 3 in the cell, or 2.7 a nm²", "face": "Mo(110)", "about": "Part of a network of reactions for the thermal atomic layer deposition of Mo on itself. The slab was cut from the crystal at rev-vdW-DF2's lattice (a = 3.149 Å), and is 6.7 Å thick, with its lowest 50% of atoms held. In rev-vdW-DF2's tests of this slab with Cl, CO and an adatom, a finer k-mesh than the energies' moved an energy of adsorption by up to 0.03 eV (1.5%), a wider cell (where the site was the same) by 0.02 eV (0.8%), and more held layers by 0.02 eV (0.9%), where the percentages are of those energies' mean size. ", "method": "Plane-wave PAW DFT in our DFT code. rev-vdW-DF2 made the structures and vibrations, from starts that learned potentials proposed, and r²SCAN+rVV10, optB88-vdW and RPBE are single points on those structures. optB88-vdW is close kin to rev-vdW-DF2, so their agreement shows little. RPBE has no dispersion, so it binds large fragments too weakly, to the slab and to each other. A star marks what is adsorbed. Energies are electronic, with no zero-point energy unless they say so. PET-MAD ran with D3 dispersion. The slab is Mo64, with its lowest 32 atoms held, in a cell of 1.12 nm² by 25 Å, with a dipole correction. Its k-mesh is 2×2 shifted for structures and 3×3 for energies, which are extrapolated from a Gaussian smearing of 0.2 eV. Each energy had a search for lower electronic states. rev-vdW-DF2's also tested for a magnet, and the other methods have spin only where it found one. In a bond or a structure the slab's atoms are marked (s) and the layer's (l), and z is from the slab's highest atom under the layer alone. Atoms count as bonded within 1.22 times the sum of their covalent radii plus 0.1 Å, and hollows of different stacking aren't told apart. Wavenumbers are with the slab held still, so by the reduced mass the stretch of a bond to one of its atoms is too low, by up to about half where that atom is much the lighter. The layer is held still too, so the stretch of a heavy atom's bond to one of its light atoms can be several times too low. The layer's copies are spectators, and whatever the equation names is added to them. Every structure has that same count, which stay whole on the slab but are arranged anew, and its energy is taken against the layer alone, as its own search arranged it, which needn't be the lowest way. What is added can squeeze the spectators into the rest of a small cell, which can cost more than on a wide face at this coverage. Only a metal atom that is added, bare or in a complex, may bond to spectators, and not if one of its ligands is their like. Any other bond to one counts as another species, and so as another step. Whether such a layer would form, or last at a process's temperature, isn't tested here. Each reactant and product is at its lowest found, in a cell of its own with the whole layer.", "the_layer_alone_in_rev-vdW-DF2": {"copies_by_their_bonds": {"C to 1 Mo; C to 2 Mo; C to 3 Mo; H to 1 Mo (×2)": 2, "C to 1 Mo; C to 3 Mo (×2); H to 1 Mo (×2)": 1}}, "search": "The learned potential PET-MAD began 18 scans and 40 guesses with the bonds half made, tried tops in 64 further arrangements of the spectators, and refined the lowest. DFT tried 3 of its lowest paths, and a lower one may exist. Moves between sites, of the spectators too, are taken to be faster than the step.", "known_errors": ["Against 15 barriers of small molecules on Ru, Rh, Ir and NiAl, derived from measurements (three are those of functionals that match molecular beams, one of them RPBE), the mean absolute error was 0.41 eV (46% of the mean size) in rev-vdW-DF2, 0.50 (55%) in r²SCAN+rVV10, 0.35 (39%) in optB88-vdW and 0.16 (18%) in RPBE. On average rev-vdW-DF2 put the 7 from the gas 0.56 eV (77%) too low, the 5 splittings on the surface 0.29 eV (31%) too low and the 3 recombinations 0.28 eV (22%) too high. In rev-vdW-DF2, 29 differences between them of over 0.2 eV (0.87 on average) were 58% off, and 86% had the right sign. So rev-vdW-DF2 missed our pass mark (0.2 eV and 25%, with differences under 50% off and 85% right in sign). RPBE met it. Trends between faces are barely tested. No measured case had a halogen, a precursor or a large ligand, or was on Mo or a silicide.", "That check is of clean faces. Among spectators only two values were checked, water's binding among O on Ru and CO's barrier to burning among O on Rh (with 0.44 of a layer, against the measured 0.5), and the mean absolute error was 0.18 eV (20% of the mean size) in rev-vdW-DF2, 0.33 (37%) in r²SCAN+rVV10, 0.18 (21%) in optB88-vdW and 0.27 (30%) in RPBE. These are too few for a pass.", "A lower arrangement may exist. A fragment that is no step's reactant has seldom had such a start.", "Of 161 random states and tops on covered faces, a search twice as long from another seed found one lower by over 0.1 eV for 29 (18%), by 1.12 eV at most, and only a higher one for 25. It found one for 1 of the 2 that had none.", "In 14 random cases with no spin in the narrower cells, VASP's r²SCAN+rVV10 gave the saddles' heights over their two ends within 0.008 eV of this program's on average (1.0% of their mean size), and 0.04 eV at worst."], "outcome": "The top is a saddle that was converged on DFT's forces, with a negative curvature along its mode. DFT relaxations from its two sides gave the structures before and after it. Those could stop at 0.05 eV/Å, so either may be a shelf and no true minimum.", "top_above_the_reactants_eV": {"covered": {"rev-vdW-DF2": 0.82, "r²SCAN+rVV10": 0.87, "optB88-vdW": 0.91, "RPBE": 0.94, "range": "0.12 eV, 14% of their mean size (0.09 eV without RPBE)"}, "clean": {"rev-vdW-DF2": 0.69, "r²SCAN+rVV10": 0.72, "optB88-vdW": 0.78, "RPBE": 0.91}}, "top_above_the_free_molecule_eV": {"covered": {"rev-vdW-DF2": 0.17, "r²SCAN+rVV10": 0.12, "optB88-vdW": 0.21, "RPBE": 0.97, "range": "0.85 eV, 231% of their mean size (0.09 eV without RPBE)", "signs": "agree"}, "clean": {"rev-vdW-DF2": -0.15, "r²SCAN+rVV10": -0.25, "optB88-vdW": -0.09, "RPBE": 0.63}}, "top_above_the_products_eV": {"covered": {"rev-vdW-DF2": 1.2, "r²SCAN+rVV10": 1.36, "optB88-vdW": 1.21, "RPBE": 1.01, "range": "0.35 eV, 29% of their mean size (0.16 eV without RPBE)"}, "clean": {"rev-vdW-DF2": 1.25, "r²SCAN+rVV10": 1.38, "optB88-vdW": 1.25, "RPBE": 1.17}}, "reaction_energy_eV": {"covered": {"rev-vdW-DF2": -0.38, "r²SCAN+rVV10": -0.49, "optB88-vdW": -0.3, "RPBE": -0.06, "range": "0.43 eV, 140% of their mean size (0.19 eV without RPBE)", "signs": "agree"}, "clean": {"rev-vdW-DF2": -0.56, "r²SCAN+rVV10": -0.66, "optB88-vdW": -0.47, "RPBE": -0.26}}, "rise_of_the_top_from_the_clean_face_eV": {"rev-vdW-DF2": 0.32, "r²SCAN+rVV10": 0.37, "optB88-vdW": 0.3, "RPBE": 0.34, "range": "0.07 eV, 21% of their mean size (0.07 eV without RPBE)", "signs": "agree"}, "rates": {"about": "By transition-state theory, at kT/h over the highest in free energy of the top and the two sides, with no tunnelling, diffusion or count of equivalent paths. Where two fragments meet, a constant is per site, and is to be multiplied by both coverages. The adsorbate's atoms vibrate harmonically on a rigid slab, with imaginary modes and those under 50 cm⁻¹ raised to that, which understates the entropy of what is loosely bound. They leave out the layer's own vibrations and the entropy of its arrangements.", "°C": [200, 300, 400], "forward": {"rev-vdW-DF2_zero_point_change_to_the_top_eV": -0.2, "rev-vdW-DF2_prefactor_over_the_top_at_300_°C_per_s": "4.3e+12", "log10_rate_constant_per_s": {"rev-vdW-DF2": [6.0, 7.2, 8.1], "r²SCAN+rVV10": [5.4, 6.7, 7.6], "optB88-vdW": [5.1, 6.4, 7.4], "RPBE": [4.7, 6.1, 7.1], "range": [1.3, 1.1, 1.0], "range_without_RPBE": [0.9, 0.8, 0.7]}}, "backward": {"rev-vdW-DF2_zero_point_change_to_the_top_eV": -0.02, "rev-vdW-DF2_prefactor_over_the_top_at_300_°C_per_s": "6.0e+13", "log10_rate_constant_per_s": {"rev-vdW-DF2": [1.2, 3.4, 5.0], "r²SCAN+rVV10": [-0.6, 2.0, 3.8], "optB88-vdW": [1.1, 3.3, 4.9], "RPBE": [3.2, 5.1, 6.5], "range": [3.8, 3.1, 2.7], "range_without_RPBE": [1.8, 1.4, 1.2]}}, "from_the_gas": {"about": "Of an ideal gas that is trapped at every collision, and then either leaves or takes this step, on 15 sites a nm². It assumes a free way to where the path begins, which may be a ready hole in the layer, so the real chance may be orders of magnitude lower.", "collisions_per_site_and_s_at_10_Pa": [14000.0, 13000.0, 12000.0], "log10_chance_per_collision_if_the_way_in_is_free": {"rev-vdW-DF2": [-4.0, -3.9, -3.7], "r²SCAN+rVV10": [-3.4, -3.4, -3.3], "optB88-vdW": [-4.4, -4.2, -4.0], "RPBE": [-12.5, -10.9, -9.7], "range": [9.1, 7.5, 6.4], "range_without_RPBE": [1.0, 0.8, 0.7]}}}, "in_rev-vdW-DF2": {"apart": {"CH3OH*": "O to 1 Mo", "CH2OH*": "C to 2 Mo; H to 1 Mo; O to 1 Mo", "H*": "H to 3 Mo"}, "along_the_path": {"before": {"eV_against_the_top_on_the_structures_mesh": -0.66, "parting_C1–H2_Å": 1.11, "bonded": "no bond to the slab"}, "top": {"eV_against_the_top_on_the_structures_mesh": 0.0, "parting_C1–H2_Å": 1.52, "bonded": "C to 1 Mo; H to 1 Mo"}, "after": {"eV_against_the_top_on_the_structures_mesh": -0.66, "parting_C1–H2_Å": 2.42, "bonded": "C to 1 Mo; H to 3 Mo"}}, "at_the_top": {"bonds_to_the_slab_Å": {"C1–Mo(s)": [2.41], "H2–Mo(s)": [1.84]}, "own_bonds_Å": {"C1–H3": 1.11, "C1–H4": 1.1, "C1–O5": 1.42, "O5–H6": 1.0}, "bader_charge_e": -0.48, "bader_charges_e": {"C1": 0.27, "H2": -0.18, "H3": 0.01, "H4": 0.01, "O5": -1.08, "H6": 0.48}, "work_function_eV": {"the_layer_alone": 3.64, "with_it": 3.93}, "wavenumbers_cm-1": "1048i 28 90 180 224 319 424 577 770 957 1097 1136 1293 1404 1590 2853 2972 3154", "to_the_nearest_spectators_Å": ["H3–H(l) 2.24", "H4–H(l) 2.36", "O5–H(l) 2.77"], "structure_Å": "C1 0.00 0.00 2.37; H2 0.34 0.98 1.26; H3 -0.09 -1.10 2.39; H4 0.88 0.29 2.97; O5 -1.15 0.63 2.90; H6 -1.73 0.87 2.14; Mo(s) 0.16 -0.34 -0.01; H(l) -1.13 -3.03 2.87; H(l) 2.35 1.90 2.09; H(l) -0.45 3.25 2.31"}}, "doubts": ["The barrier to getting through the layer from the gas has no estimate here, and may be what limits this step."], "run_times": ["a search for a fragment's layers with the learned potential PET-MAD (128 atoms): 2,305 s on 16 vCPUs (AMD EPYC).", "anneals by molecular dynamics, and relaxations with a learned potential, and not DFT (88 atoms): 115 s on one shared H100.", "relaxations with a learned potential, and not DFT (88 atoms): 1 s on one shared H100.", "rev-vdW-DF2 relaxation of a slab in our DFT code, 4 runs (88 atoms): 65 to 91 s each on 16 vCPUs (AMD EPYC).", "rev-vdW-DF2 single point on a slab in our DFT code, with a search for lower electronic states, 3 runs (88 to 94 atoms): 36 to 630 s each on 16 vCPUs (AMD EPYC, Intel Xeon).", "a search for a fragment's poses with the learned potential PET-MAD (70 atoms): 112 s on 16 vCPUs (AMD EPYC).", "a search for a step's saddles with the learned potential PET-MAD, 2 runs (70 to 94 atoms): 476 to 938 s each on 16 vCPUs (AMD EPYC).", "a search for a fragment's poses among spectators with the learned potential PET-MAD (94 atoms): 507 s on 16 vCPUs (AMD EPYC).", "rev-vdW-DF2 search for a saddle and its ends in our DFT code, with the learned potential PET-MAD choosing the steps (94 atoms): 4,828 s on 16 vCPUs (Intel Xeon).", "r²SCAN+rVV10 single point on a slab in our DFT code, with a search for lower electronic states, 2 runs (88 to 94 atoms): 230 to 342 s each on 16 vCPUs (AMD EPYC, Intel Xeon).", "optB88-vdW single point on a slab in our DFT code, with a search for lower electronic states, 2 runs (88 to 94 atoms): 41 to 70 s each on 16 vCPUs (AMD EPYC).", "RPBE single point on a slab in our DFT code, with a search for lower electronic states, 2 runs (88 to 94 atoms): 42 to 68 s each on 16 vCPUs (AMD EPYC, Intel Xeon).", "rev-vdW-DF2 force constants of an adsorbate by finite differences in our DFT code (94 atoms): 589 s on 16 vCPUs (AMD EPYC)."]}